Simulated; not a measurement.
{"formula": "Ti4SnC2Bi", "space_group": "P-6m2", "property": "orbital make-up of the electronic states", "method": {"name": "r²SCAN, with Löwdin's projections of the states", "program": "our DFT code", "known_error": "In our tests on 61 crystals, our DFT code and VASP agreed within 0.05 eV on a centre and 1 point on a share nine times in ten, but another choice of orbitals often changes a share by 10 to 60% of itself, and typically moves a centre by 0.1 eV, or by 0.3 for an early metal's d and 0.7 for a metal's p."}, "notes": ["Our DFT code projects the states on free atoms' orbitals, made orthogonal by Löwdin's method, and our own script averages over energy, so counts and shares are approximate.", "A shell's centre is the mean energy of the middle 80% of its filled states, over all its element's atoms, and its marks are the means around their 10% and 90% points. Its count includes its share of the bonds, so a formally empty shell has one too.", "Energies are from the Fermi level, and states are counted down to −17 eV. A shell may have gaps between its marks, so its centre is a mean and needn't be a level. Weight in a distant band can pull a mark far out, and the centre too.", "Densities of states are of both spins, and are converged to about 5%, except beside narrow peaks and in dips. Those at the Fermi level are averaged over about 0.1 eV, so beside a steep edge they take in its tail.", "The rest of the states lies in shells that aren't named, such as most elements' outer s, or in no orbital, as between the atoms. Most metals' empty p shells aren't projected on, so their neighbours' counts and shares take in part of that weight.", "These states are calculated without spin–orbit coupling, which would split Bi 6p and Sn 5p."], "values": {"filled_shells": {"Ti 3d": {"electrons_per_atom": 2.9, "centre_eV": -2.57, "lower_mark_eV": null, "upper_mark_eV": -0.4}, "Sn 5s": {"electrons_per_atom": 1.5, "centre_eV": -7.67, "lower_mark_eV": -10.4, "upper_mark_eV": -3.4}, "Sn 5p": {"electrons_per_atom": 2.9, "centre_eV": -3.36, "lower_mark_eV": null, "upper_mark_eV": -1.4}, "C 2p": {"electrons_per_atom": 3.4, "centre_eV": -3.73, "lower_mark_eV": -5.1, "upper_mark_eV": -2.8}, "Bi 6s": {"electrons_per_atom": 1.8, "centre_eV": -11.95, "lower_mark_eV": -14.3, "upper_mark_eV": -6.7}, "Bi 6p": {"electrons_per_atom": 3.5, "centre_eV": null, "lower_mark_eV": null, "upper_mark_eV": -1.4}}, "states_at_the_fermi_level_per_eV_per_atom": 0.58, "mean_states_per_eV_per_atom_in_ranges_from_the_fermi_level": {"−1.5 to 0 eV": 0.39, "−0.3 to 0 eV": 0.49, "0 to 0.3 eV": 0.73, "0 to 1.5 eV": 0.83}, "shares_at_the_fermi_level_percent": {"Ti 3d": 79, "Bi 6p": 7, "Sn 5p": 6, "C 2p": 2, "Bi 6s": 1, "Sn 5s": 1, "the rest": 3}, "states_at_the_fermi_level_per_eV_per_atom_of_its_element": {"Ti 3d": 0.92, "Sn 5s": 0.036, "Sn 5p": 0.27, "C 2p": 0.056, "Bi 6s": 0.038, "Bi 6p": 0.34}}, "structure": {"cell": {"a": 3.225, "c": 13.702}, "sites": [["Ti", "2g", 0, 0, 0.3258], ["Ti", "2h", "1/3", "2/3", 0.1689], ["Sn", "1a", 0, 0, 0], ["C", "2i", "2/3", "1/3", 0.2487], ["Bi", "1d", "1/3", "2/3", 0.5]], "relaxed_in": "r²SCAN", "starting_structure": "a calculated one from the Open Quantum Materials Database"}, "ground_state": {"method": "r²SCAN", "program": "our DFT code", "energy_above_hull_meV_per_atom": 45, "magnetic_order": "none"}, "repeats": [{"of": "the analysis of the shells", "report": ["Where the record gives no value, any figure that this repeat has for it isn't a value either.", "Our own script projected VASP's r²SCAN states of our DFT code's structure on free atoms' orbitals, made orthogonal by Löwdin's method, so counts and shares are approximate.", "Filled states per atom, of the shells that this analysis covers, with their centre, and in brackets their mean energies around the 10% and the 90% mark: Ti 3d, 2.8 electrons at −2.57 eV (−6.76 to −0.41); Sn 5s, 1.4 electrons at −7.65 eV (−10.40 to −3.31); Sn 5p, 2.8 electrons at −3.38 eV (−7.95 to −1.42); C 2p, 3.4 electrons at −3.73 eV (−5.10 to −2.83); Bi 6s, 1.7 electrons at −11.95 eV (−14.35 to −6.58); Bi 6p, 3.5 electrons at −4.10 eV (−8.13 to −1.38).", "Energies are from the Fermi level, and states are counted down to −17 eV. A shell may have gaps between its marks, and a little weight in a distant band can pull either one far out."]}, {"of": "the analysis of the Fermi level", "report": ["Where the record gives no value, any figure that this repeat has for it isn't a value either.", "Our own script projected VASP's r²SCAN states of our DFT code's structure on free atoms' orbitals, made orthogonal by Löwdin's method, so counts and shares are approximate.", "States at the Fermi level, per eV and per atom of each element: Ti 3d 0.874, Sn 5s 0.035, Sn 5p 0.257, C 2p 0.053, Bi 6s 0.037 and Bi 6p 0.324. So the states there are 79% Ti 3d, 1% Sn 5s, 6% Sn 5p, 2% C 2p, 1% Bi 6s, 7% Bi 6p and 4% in other orbitals.", "All the states, of both spins, per eV and atom: 0.553 at the Fermi level. Below it they average 0.489 over 0.3 eV and 0.395 over 1.5 eV, and above it 0.732 and 0.826.", "Within 1.5 eV of the Fermi level, and averaged over about 0.1 eV, that density is highest (1.08) at the upper end of that range. It is lowest (0.30) at −1.00 eV."]}], "notes_on_the_results": {"notes": ["Part of Bi 6p lies far down, among the s bands, which pull its lower mark down to −8.1 eV, and can pull its centre too, which comes out at −4.10 eV, so neither is given as a value.", "Part of Ti 3d lies far down, among the s bands, which pull its lower mark down to −6.7 eV, so that isn't given as a value.", "Part of Sn 5p lies far down, among the s bands, which pull its lower mark down to −7.9 eV, so that isn't given as a value.", "Within 1.5 eV of the Fermi level the density of states, per eV and atom and averaged over about 0.1 eV, is highest (1.08) at +1.30 eV. Within 1.5 eV of the Fermi level it is lowest (0.30) at −1.00 eV."]}, "run_times": {"this_property": ["Our DFT code, r²SCAN single point with density of states (8 atoms, 507 k-points, 2,645-point k-mesh for the density of states): 48 s on 4 vCPUs (AMD EPYC)."]}}